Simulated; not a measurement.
{"material": "amorphous Al₅₆Si₂₃Ca₂₁ oxide", "nominal_atomic_percent": {"Al": 22.31, "Ca": 8.37, "O": 60.16, "Si": 9.16}, "how_its_cells_were_made": "The learned potential PET-MAD-S 1.6 cooled 6 melts of about 98 atoms (starting temperature 3500 to 4300 K) at 78 to 95 K/ps, with its pressure corrected to DFT's, to 45% of their starting temperature, and then to 300 K in a few ps. VASP, in r²SCAN+rVV10 without spin, then relaxed each glass's atoms and volume at 0 K. Springs kept the hot anions from pairing. So fast a quench leaves more disorder than a real glass has, and the composition may really crystallise or unmix.", "cell": "Number 6 of 6. One cell's values scatter about the glass's.", "atoms_in_the_cell": {"Al": 22, "Ca": 8, "O": 59, "Si": 9}, "structure": {"method": "A learned potential's quench, last relaxed in r²SCAN+rVV10 by our DFT code.", "cubic_cell_side_angstrom": 10.858, "positions_angstrom": {"Al": [[4.6, 7.9, 3.83], [3.24, 10.35, 5.18], [3.15, 5.94, 1.91], [5.8, 4.85, 1.91], [5.77, 1.8, 1.95], [0.94, 9.95, 8.69], [5.45, 7.11, 0.22], [2.42, 1.64, 7.28], [9.59, 9.02, 2.58], [0.7, 7.04, 3.52], [8.71, 4.4, 8.51], [2.3, 3.64, 10.67], [7.65, 2.31, 6.55], [9.07, 5.97, 2.03], [4.87, 3.56, 6.32], [3.73, 3.29, 3.69], [5.25, 1.03, 7.65], [8.19, 3.31, 0.5], [1.49, 9.98, 2.22], [9.74, 0.47, 4.79], [5.96, 6.47, 6.29], [8.49, 0.4, 1.78]], "Ca": [[6.19, 0.48, 4.66], [3.86, 9.26, 8.1], [5.49, 4.32, 9.38], [0.19, 3.37, 2.18], [9.64, 5.72, 6.03], [0.4, 5.96, 10.64], [5.17, 9.67, 1.74], [2.6, 5.96, 5.65]], "O": [[2.35, 6.53, 3.45], [4.66, 10.73, 6.39], [8.81, 7.59, 3.24], [4.82, 1.97, 3.37], [0.51, 0.32, 1.43], [7.68, 3.79, 9.77], [6.57, 3.31, 1.43], [2.46, 1.23, 5.54], [4.32, 8.28, 10.36], [6.76, 8.19, 0.81], [1.93, 8.79, 9.63], [2.25, 6.97, 0.63], [0.03, 0.17, 9.7], [4.6, 6.99, 5.32], [2.0, 4.73, 9.3], [8.17, 8.42, 9.43], [4.26, 9.63, 3.93], [2.13, 2.64, 3.27], [6.4, 6.5, 9.67], [2.83, 9.42, 1.3], [9.29, 4.51, 1.12], [0.34, 7.44, 5.22], [2.33, 8.99, 5.9], [5.42, 5.02, 7.15], [2.17, 0.03, 7.87], [8.86, 9.62, 1.01], [10.51, 5.7, 3.06], [2.04, 4.6, 1.24], [7.4, 6.32, 5.18], [4.95, 5.43, 0.49], [0.88, 2.57, 0.06], [4.86, 0.88, 0.79], [8.67, 3.7, 6.92], [8.31, 1.05, 5.5], [10.38, 4.5, 9.02], [6.4, 7.77, 7.41], [6.18, 2.69, 5.62], [1.19, 2.71, 7.78], [8.95, 1.85, 1.03], [4.32, 4.67, 2.79], [1.99, 10.8, 3.67], [4.52, 7.28, 2.13], [3.56, 3.96, 5.28], [6.84, 0.47, 2.35], [0.42, 8.58, 2.61], [4.08, 2.39, 7.48], [9.23, 10.58, 3.25], [2.45, 0.61, 10.57], [4.63, 0.35, 9.16], [0.86, 5.19, 6.85], [10.85, 1.75, 4.28], [3.81, 2.8, 10.28], [10.73, 10.06, 5.39], [8.42, 6.13, 8.04], [9.27, 7.15, 0.67], [6.36, 8.29, 3.69], [0.26, 8.75, 7.59], [7.22, 5.83, 2.57], [6.84, 1.56, 7.9]], "Si": [[7.34, 7.06, 3.75], [0.9, 4.24, 8.15], [0.68, 8.84, 6.05], [8.24, 8.33, 0.18], [1.57, 1.44, 4.18], [3.94, 1.17, 10.37], [0.86, 0.94, 10.83], [2.79, 8.37, 0.06], [7.36, 7.23, 8.6]]}}, "density": {"method": "The volume that VASP's r²SCAN+rVV10 gave after the learned potential's quench.", "known_error": "It was 4% from the measured density (root mean square) in 45 oxide glasses and dense films.", "g_per_cm3": 2.74}, "thermal_conductivity": {"method": "Calculated by the harmonic theory of Allen and Feldman, in r²SCAN+rVV10 without spin, by our plane-wave PAW DFT code. That relaxed the cell's atoms again at its volume, to 0.003 eV/Å, and found its force constants by perturbation theory, at 500 eV and Γ. They were interpolated to 4×4×4 wavevectors, with the long-ranged forces of the Born charges. A mode's diffusivity sums its couplings to the others by the heat flux, and we gave that sum's delta function a Gaussian's standard deviation of 1.4 meV, which is four spacings of the lower half of the modes. The modes have Bose–Einstein statistics, and the structure is frozen at every temperature. Anharmonicity, the long free paths of sound waves, any electrons' heat and a film's interfaces are left out.", "known_error": "It usually reads low, and it failed its check on films. For about 55 bulk oxide glasses at room temperature, it gave a median 0.8 of the measured value, and 0.65 to 1.1 for eight in ten. About a quarter of those were measured as diffusivities, which we multiplied by our own heat capacities. For 19 oxide and nitride films the median was 0.8 too, but that range was 0.5 to 1.6, and it predicted the changes between one laboratory's films no better than assuming none. In–Zn and In–Ga–Zn oxides read 0.45 to 0.75, and no oxide of Hf or Zr could be checked. Other temperatures are nearly unchecked, and the cold values can be much lower still, as Si₃N₄'s was at 100 K.", "at_300_k_w_per_m_k": 0.981, "along_x_y_and_z_at_300_k_w_per_m_k": [0.942, 0.998, 1.0], "by_temperature_w_per_m_k": {"100 K": 0.467, "150 K": 0.67, "200 K": 0.81, "250 K": 0.909, "300 K": 0.981, "400 K": 1.08, "500 K": 1.13, "600 K": 1.17}}, "dielectric_response": {"method": "Perturbation theory in r²SCAN+rVV10 by our DFT code, on a shifted 2×2×2 mesh, with the ions' part from the harmonic modes at Γ. One soft mode can dominate that part in a cell.", "known_error": "These weren't themselves checked against measurements. In 356 oxide cells both constants were a median 2% above those of a method in VASP, whose static constant erred by about 25% against measured oxides. That one was 1.6 to 1.8 times too high for five of nine films with much La or Zr, and only 0.4 to 0.6 of the four highest measured constants, those of Nb₂O₅, SrTa₂O₆, LaLuO₃ and a bismuth borate.", "electronic_dielectric_constant": 2.57, "static_dielectric_constant": 7.53, "mean_born_charges_e": {"Al": 2.6, "Ca": 2.36, "O": -1.75, "Si": 3.03}}, "run_times": ["r²SCAN+rVV10 relaxation, perturbation theory with a field and Allen–Feldman sums in our DFT code (98 atoms): 394 s on 16 vCPUs (AMD EPYC)."]}